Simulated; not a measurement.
{"formula": "Cr2NiIr2", "space_group": "C2/m", "property": "relaxed structure and formation energy", "method": {"name": "r²SCAN", "program": "dft", "known_error": "On magnetic metals in our tests, it missed measured formation enthalpies by 0.08 eV per atom and volumes by 2% on average. Its competing phases and elements may have used any of our builds. Put on one zero, their energies agreed within 0.13 meV per atom in nine of ten, but about one magnetic run in fifty ended in another state."}, "notes": ["A learned potential took the relaxation's first steps, and DFT finished it. No distortion of lower symmetry was looked for, except any that an order of spins or orbitals brings, so the crystal may be unstable against one.", "The values with spin–orbit coupling rest on a further run, with no atom moved and the spins started along c. All the others leave it out.", "The hull is built from a list of measured and predicted phases of these elements, in the same method. Most of those were relaxed by a learned potential and then loosely by DFT, which in a few left the potential's cell as it was.", "In our tests the cohesive energies of 22 transition metals missed by 0.4 eV per atom on average, and a compound carries its elements' errors in proportion.", "The states at the Fermi level are averaged over about 0.1 eV.", "The formation energy is relative to antiferromagnetic bcc Cr, ferromagnetic fcc Ni and fcc Ir.", "Our list of phases has no other structure of this formula, so none was compared.", "r²SCAN puts the magnetic metals Cr, Fe and Co too low in energy beside many of their compounds, so one that has been made can seem unstable, most of all where that element is among its competing phases. In our tests, the formation energies of CoSb, Co₂P, Zr₂Co, HfCo₂, FeGe, FeSi and Cr₃Si lay about 0.1 to 0.2 eV per atom above measured ones, but those of Pt's alloys with Cr or Fe (CrPt₃, FePt, FePt₃ and Fe₃Pt) lay about as far below.", "r²SCAN can give a metal moments that are too large, or that the real one lacks, and can choose the wrong order."], "values": {"formation_energy_eV_per_atom": -0.093, "energy_above_hull_meV_per_atom": 107, "cohesive_energy_eV_per_atom": 5.27, "band_gap_eV": 0.0, "states_at_fermi_level_per_eV_per_atom": 0.74, "unenhanced_sommerfeld_coefficient_mJ_per_K2_per_mol_of_atoms": 1.74, "density_g_per_cm3": 14.02, "volume_Å3_per_atom": 12.96, "magnetic_order": "antiferromagnetic", "kind_of_order_is_decided_in_this_method": true, "net_moment_μB_per_formula_unit": 0.0, "formation_energy_with_spin_orbit_eV_per_atom": -0.097, "band_gap_with_spin_orbit_eV": 0.0, "states_at_fermi_level_with_spin_orbit_per_eV_per_atom": 0.78, "dimensions_of_bonding": 3, "is_polar": false, "nearest_neighbours_Å": {"Cr–Ir": 2.55, "Ni–Ir": 2.6}, "neighbours": {"Cr": "6 Ir at 2.55 to 2.66 Å, 3 Ni (2 at 2.61 and 1 at 2.73 Å) and 3 Cr (1 at 2.65 and 2 at 2.67 Å) [cuboctahedron]", "Ni": "6 Ir (4 at 2.60 and 2 at 2.66 Å) and 6 Cr (4 at 2.61 and 2 at 2.73 Å) [cuboctahedron]", "Ir": "6 Cr at 2.55 to 2.66 Å, 3 Ni (2 at 2.60 and 1 at 2.66 Å) and 3 Ir (1 at 2.68 and 2 at 2.69 Å) [cuboctahedron]"}, "shortest_distances_of_other_pairs_Å": {"Ni–Ni": 3.72}, "lowest_mixture_of_other_formulas": [{"formula": "CrIr", "space_group": "Pmma", "share_of_atoms": 0.8, "formation_energy_eV_per_atom": -0.249, "structure_is_by_analogy": true}, {"formula": "Ni", "share_of_atoms": 0.2}], "energy_above_that_mixture_meV_per_atom": 107}, "structure": {"cell": {"a": 8.244, "b": 3.72, "c": 5.898, "beta": 134.22}, "sites": [["Cr", "4i", 0.4074, 0, 0.6139], ["Ni", "2a", 0, 0, 0], ["Ir", "4i", 0.2039, 0, 0.7974]], "relaxed_in": "r²SCAN", "before_relaxation": {"source": "a calculated one from the Alexandria database", "space_group": "C2/m", "cell": {"a": 8.14, "b": 3.723, "c": 5.846, "beta": 133.98}, "sites": [["Cr", "4i", 0.4116, 0, 0.6164], ["Ni", "2a", 0, 0, 0], ["Ir", "4i", 0.2053, 0, 0.7915]]}}, "run_times": {"relaxation_and_ground_state": ["The learned potential PET-OMat, first guess at the structure, which DFT may not use (5 atoms): 10 s on 4 vCPUs (Intel Xeon).", "r²SCAN single point, 3 runs (5 atoms, spin-polarised): from 22 s (144 k-points) to 81 s (640 k-points, light settings) on 4 vCPUs, summing to 2.9 min.", "r²SCAN relaxation, 6 runs (spin-polarised): from 20 s (5 atoms, 640 k-points, 8 steps) to 30 s (5 atoms, 1,568 k-points, 4 steps) on 16 vCPUs (AMD EPYC), summing to 2.5 min.", "r²SCAN single point, 4 runs (5 atoms, light settings): from 14 s (768 k-points) to 31 s (768 k-points, spin-polarised) on 4 vCPUs (AMD EPYC), summing to 91 s.", "r²SCAN single point, 17 runs (spin-polarised): from 9 s (10 atoms, 384 k-points, light settings) to 30 s (10 atoms, 784 k-points) on 16 vCPUs, summing to 4.4 min.", "r²SCAN single point with band energies (5 atoms, 1,568 k-points, bands at 814 k-points, spin-polarised): 39 s on 16 vCPUs (AMD EPYC).", "r²SCAN single point with density of states (5 atoms, 300 k-points, 2,400-point k-mesh for the density of states, spin-polarised): 19 s on 16 vCPUs (AMD EPYC).", "r²SCAN+SOC single point with density of states (5 atoms, 300 k-points, 2,400-point k-mesh for the density of states): 48 s on 16 vCPUs (AMD EPYC).", "Together these used 2.6 vCPU-hours."]}}